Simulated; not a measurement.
{"formula": "BaPd2Ge2", "space_group": "I4/mmm", "property": "relaxed structure and formation energy", "method": {"name": "r²SCAN", "program": "dft", "known_error": "On alloys and other crystals with few anions or none in our tests, it missed measured formation enthalpies by 0.05 eV per atom and volumes by 1.5% on average. Its competing phases and elements may have used any of our builds. Put on one zero, their energies agreed within 0.13 meV per atom in nine of ten, but about one magnetic run in fifty ended in another state."}, "notes": ["A learned potential took the relaxation's first steps, and DFT finished it. No distortion of lower symmetry was looked for, except any that an order of spins or orbitals brings, so the crystal may be unstable against one.", "The hull is built from a list of measured and predicted phases of these elements, in the same method. Most of those were relaxed by a learned potential and then loosely by DFT, which in a few left the potential's cell as it was.", "In our tests the cohesive energies of 22 transition metals missed by 0.4 eV per atom on average, and a compound carries its elements' errors in proportion.", "The states at the Fermi level are averaged over about 0.1 eV.", "The formation energy is relative to bcc Ba, fcc Pd (ferromagnetic in r²SCAN, unlike the real metal; the moments lower that metal by about 10 meV per Pd atom) and diamond Ge."], "structure": {"cell": {"a": 4.447, "c": 11.267}, "sites": [["Ba", "2a", 0, 0, 0], ["Pd", "4d", 0, 0.5, 0.25], ["Ge", "4e", 0, 0, 0.3527]], "relaxed_in": "r²SCAN", "before_relaxation": {"source": "a calculated one from the Open Quantum Materials Database", "space_group": "I4/mmm", "cell": {"a": 4.516, "c": 11.031}, "sites": [["Ba", "2a", 0, 0, 0], ["Pd", "4d", 0, 0.5, 0.25], ["Ge", "4e", 0, 0, 0.3575]]}}, "values": {"formation_energy_eV_per_atom": -0.689, "energy_above_hull_meV_per_atom": 29, "cohesive_energy_eV_per_atom": 4.29, "band_gap_eV": 0.0, "states_at_fermi_level_per_eV_per_atom": 0.55, "unenhanced_sommerfeld_coefficient_mJ_per_K2_per_mol_of_atoms": 1.29, "density_g_per_cm3": 7.39, "volume_Å3_per_atom": 22.28, "magnetic_order": "none", "dimensions_of_bonding": 3, "is_polar": false, "nearest_neighbours_Å": {"Pd–Ge": 2.51, "Ba–Ge": 3.56}, "neighbours": {"Ba": "8 Ge at 3.56 Å and 8 Pd at 3.59 Å [2 more Ge at 3.97 Å]", "Pd": "4 Ge at 2.51 Å, 4 Pd at 3.14 Å and 4 Ba at 3.59 Å", "Ge": "4 Pd at 2.51 Å, 1 Ge at 3.32 Å and 4 Ba at 3.56 Å [1 more Ba at 3.97 Å]"}, "lowest_mixture_of_other_formulas": [{"formula": "Ba2Pd5Ge4", "space_group": "Cmce", "share_of_atoms": 0.8, "formation_energy_eV_per_atom": -0.709, "structure_is_from": "the Materials Project"}, {"formula": "Ba2PdGe3", "space_group": "Fmmm", "share_of_atoms": 0.109, "formation_energy_eV_per_atom": -0.736, "structure_is_from": "Alexandria"}, {"formula": "BaPdGe3", "space_group": "I4mm", "share_of_atoms": 0.091, "formation_energy_eV_per_atom": -0.585, "structure_is_from": "the Materials Project"}], "energy_above_that_mixture_meV_per_atom": 12}, "notes_on_the_results": {"notes": ["The crystal lies 29 meV per atom above another structure of this formula, one from Alexandria in space group Cmcm. That structure has a formation energy of −0.717 eV per atom and 23.3 Å³ per atom, and is listed with 10 atoms in its primitive cell. On its own mesh of k-points, that structure's gap is zero in r²SCAN.", "The relaxed crystal is itself among the listed phases, one built by analogy with a form of SrPd₂Ge₂.", "No lower state came from starting with parallel or opposed spins."]}, "run_times": {"relaxation_and_ground_state": ["The learned potential PET-MAD, first guess at the structure, which DFT may not use (5 atoms): 17 s on 4 vCPUs (AMD EPYC).", "r²SCAN single point, 11 runs: from 5 s (5 atoms, 288 k-points, spin-polarised, light settings) to 12 s (5 atoms, 864 k-points) on 4 vCPUs, summing to 90 s.", "r²SCAN relaxation (5 atoms, 400 k-points, 6 steps): 16 s on 4 vCPUs (Intel Xeon).", "r²SCAN relaxation (5 atoms, 864 k-points, 5 steps): 9 s on 16 vCPUs (Intel Xeon).", "r²SCAN single point with band energies (5 atoms, 400 k-points, bands at 184 k-points): 24 s on 4 vCPUs (Intel Xeon).", "Together these used 12 vCPU-minutes."]}}